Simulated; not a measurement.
{"formula": "PrCu3Fe4O12", "space_group": "Im-3", "property": "magnetic ground state among collinear orders", "method": {"name": "r²SCAN+U (U = 2.5 eV on Fe)", "program": "our DFT code", "known_error": "On oxides and halides with a U in our tests, it told rightly whether a magnet has a net moment or is an antiferromagnet in 158 of 184, missed measured ordered moments by 0.3 μB on average, and gave an order to 10 of 11 that really have none. Its competing phases and elements may have used one too. Put on one zero, their energies agreed within 0.13 meV per atom in nine of ten, but about one magnetic run in fifty ended in another state."}, "notes": ["The moments are spins alone, and a site's is that within a sphere whose radius is about 0.4 of its atom's shortest bond.", "The measured crystal that matches it was made under high pressure, and may be only metastable at normal pressure.", "Pr is calculated as trivalent, with its 4f electrons held in the core, so their moment and levels are left out. Its PAW file is pslibrary's, regenerated with an added f projector that was set by agreement with VASP.", "Pr's filled 4f level can really lie above the anions' bands, and narrow the gap greatly.", "In our tests on oxides, the gap in r²SCAN with a U missed measured ones by 0.5 eV on average, and was about as often too wide as too narrow."], "caution": "Some of these results are doubtful; see the notes after them.", "values": {"magnetic_order_without_4f_moments": "antiferromagnetic", "kind_of_order_is_decided_in_this_method": true, "net_moment_without_4f_moments_μB_per_formula_unit": 0.0, "site_moments_without_4f_moments_μB": {"Fe": [3.91, -3.91]}, "list_of_orders": [{"order": "the ground state's order (spins opposed in all of the Fe–Fe pairs at 3.71 Å and none at 5.25 Å)", "energy_meV_per_magnetic_atom": -189}, {"order": "spins opposed in 2/3 of the Fe–Fe pairs at 3.71 Å and 2/3 at 5.25 Å", "energy_meV_per_magnetic_atom": -135}, {"order": "spins opposed in 1/3 of the Fe–Fe pairs at 3.71 Å and half at 5.25 Å", "energy_meV_per_magnetic_atom": -73}, {"order": "spins opposed in 1/3 of the Fe–Fe pairs at 3.71 Å and 2/3 at 5.25 Å", "energy_meV_per_magnetic_atom": -72}, {"order": "parallel spins", "energy_meV_per_magnetic_atom": 0}]}, "structure": {"cell": {"a": 7.412}, "sites": [["Pr", "2a", 0, 0, 0], ["Cu", "6b", 0, 0.5, 0.5], ["Fe", "8c", 0.25, 0.25, 0.25], ["O", "24g", 0, 0.1667, 0.312]], "relaxed_in": "r²SCAN+U (U = 2.5 eV on Fe)", "starting_structure": "a measured one from the Crystallography Open Database"}, "ground_state": {"method": "r²SCAN+U", "program": "our DFT code", "energy_above_hull_meV_per_atom": 0}, "notes_on_the_results": {"notes": ["By their coarse meshes of k-points, the list's energies can be several meV off.", "Spins are opposed in all of the Fe–Fe pairs at 3.71 Å and in none at 5.24 Å. The spins form alternating (111) layers, 2.1 Å apart.", "This is the lowest state found from nine collinear starts. The list's distances and energies, per Fe, are from rougher runs with fewer k-points, on the structure relaxed from parallel spins. With the two compared states relaxed and with the full k-points, this state lies 190 meV per Fe below parallel spins. The list leaves out the state without moments, which lies at +2025. In the list, the states at −72 and 0 are metals."]}}